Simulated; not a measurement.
{"formula": "AgGaS2", "space_group": "I-42d", "property": "phonon-limited carrier mobility", "of": {"carriers": "electrons"}, "method": {"name": "Iterated Boltzmann equation with all phonons and electron–phonon matrix elements in PBEsol at the structure given, dipoles and quadrupoles included, on bands that our own script fitted to HSE06's, without spin–orbit coupling", "program": "ABINIT 10.8.3, and our DFT code for HSE06's bands", "known_error": "It leaves out defects, dopants and two-phonon scattering, and in our tests on ten mobilities it gave 0.7 to 3.2 times the measured value, and typically 1.7 times."}, "notes": ["The conductivity mass is the harmonic mean over three axes.", "Values without an axis are means over directions.", "The acoustic phonons' share is that of the resistivity's mean over directions, on the coarser mesh of wavevectors.", "The remaining notes are on the crystal's structure and ground state.", "r²SCAN puts Cu's and Ag's filled d levels too high, so such a compound's gap is typically 0.6 to 1.1 eV too narrow, and can close."], "caution": "Some of these results are doubtful; see the notes after them.", "values": {"drift_mobility_300K_cm2_per_V_s": 500, "drift_mobility_by_axis_300K_cm2_per_V_s": {"a": 490, "c": 510}, "weighted_mobility_300K_cm2_per_V_s": 42, "diffusion_coefficient_300K_cm2_per_s": 13, "momentum_relaxation_time_300K_fs": 58, "acoustic_branches_share_of_resistance_to_nearest_5_percent": 5, "conductivity_mass_300K_in_electron_masses": 0.2, "conductivity_mass_by_axis_300K_in_electron_masses": {"a": 0.21, "c": 0.19}, "density_of_states_mass_of_all_valleys_300K_in_electron_masses": 0.19, "effective_density_of_states_300K_1e19_per_cm3": 0.21, "modelled_seebeck_coefficient_at_1e18_per_cm3_300K_microvolt_per_K": -250, "modelled_highest_power_factor_300K_microwatt_per_cm_K2": 5.4, "electronic_permittivity": 6.0, "static_permittivity": 9.0, "highest_phonon_energy_meV": 48}, "structure": {"cell": {"a": 5.758, "c": 10.384}, "sites": [["Ag", "4a", 0, 0, 0], ["Ga", "4b", 0, 0, 0.5], ["S", "8d", 0.2894, 0.25, 0.125]], "relaxed_in": "r²SCAN", "starting_structure": "a measured one from the Crystallography Open Database"}, "measured": ["The measured static permittivity is 8.41, a mean over directions (quoted by Petousis et al., Scientific Data, 2017).", "The measured electronic permittivity is 5.7, a mean over directions (quoted by Ghosh et al., arXiv:2401.16805, 2024).", "A static permittivity can change greatly with temperature where a phonon is soft."], "ground_state": {"method": "r²SCAN", "program": "our DFT code", "energy_above_hull_meV_per_atom": 0, "magnetic_order": "none"}, "notes_on_the_results": {"notes": ["The electrons lie in one valley at Γ.", "The permittivities are PBEsol's, with its gap widened by 1.28 eV, as much as HSE06 widens it between PBEsol's edges. 1/ε∞ − 1/ε₀, together with the polar phonons' energy, sets how strongly those of long wavelength scatter. At shorter wavelengths the scattering keeps more of PBEsol's own screening.", "The Seebeck coefficient and the power factor are from a model with these carriers alone, in which the conductivity is a power of the energy, fitted to the Boltzmann equation's solution. The power factor is the highest within the doping that the model covers, at about 3 × 10¹⁸ per cm³. The model leaves out scattering by dopants, screening by their carriers, and phonon drag. In our tests on 19 samples of seven crystals, within the doping that it covers, it gave 0.3 to 1.4 times the measured Seebeck coefficients, and typically 0.8 times. It gave 1.2 to 6 times four measured power factors. With a third as many wavevectors the power factor is 9% higher.", "With PBEsol's own bands (conductivity mass 0.15 mₑ) and electronic permittivity (7.3), the mobility would be about 2 times as high. With a third as many wavevectors for the carriers, the mobility is 9% higher, so a finer mesh would probably lower it further.", "PBEsol's direct gap at the edge is only 0.97 eV, so it mixes the valence and conduction states too much, which tends to make the mobility too high."]}, "run_times": {"this_property": ["ABINIT, PBEsol search for band valleys with its ground state (8 atoms): 7.5 min on 32 vCPUs (Intel Xeon).", "ABINIT, PBEsol DFPT electron–phonon coupling with its ground state and iterative Boltzmann mobilities (8 atoms, 3×3×3 q-mesh, k-meshes up to 68×68×68 near the band edge): 3.9 h on 60 vCPUs (AMD EPYC)."]}}